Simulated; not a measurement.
{"formula": "BaSrMgSbP", "space_group": "Cmc2_1", "property": "infrared spectrum", "method": {"name": "r²SCAN+rVV10, from the harmonic vibrations at Γ and the Born charges, with the response to a field in r²SCAN", "program": "dft", "known_error": "In our tests of r²SCAN on 200 measured infrared and Raman lines of 41 crystals, half of the frequencies were within 1.6% and nine in ten within 7%, soft ones worst, but no intensity was compared with a measurement."}, "notes": ["By symmetry, the optical modes are 5A2, seen in Raman spectra alone; and 9A1 + 4B1 + 9B2, seen in both Raman and infrared spectra.", "Only a few kinds of bond are examined in naming a mode's motion, so it may also stretch others.", "The lines are at their harmonic, transverse frequencies. Stability away from Γ wasn't calculated. Intensities are areas, averaged over directions and for a mole of the formula as it's written. A relative one has the largest as 100, and is null where symmetry forbids the line. Brackets give the direction of the field that is absorbed. Only the main shares of the kinetic energy are given.", "The values leave out spin–orbit coupling.", "The remaining notes are on the crystal's structure and ground state.", "Without spin–orbit coupling, a narrow gap in r²SCAN+rVV10 of a compound of Sb, Te, Hg or Tl can be too wide as well as too narrow."], "structure": {"cell": {"a": 4.579, "b": 17.342, "c": 8.055}, "sites": [["Ba", "4a", 0, 0.2185, 0], ["Sr", "4a", 0, 0.0365, 0.3668], ["Mg", "4a", 0, 0.4062, 0.2059], ["Sb", "4a", 0, 0.4329, 0.572], ["P", "4a", 0, 0.1592, 0.6277]], "relaxed_in": "r²SCAN+rVV10", "starting_structure": "a calculated one from the Open Quantum Materials Database"}, "values": {"infrared_active_lines": 22, "strongest_line_cm-1": 281, "its_intensity_km_per_mol": 475, "total_intensity_km_per_mol": 1907, "highest_polar_longitudinal_frequency_cm-1": 316, "lines": [{"frequency_cm-1": 46, "symmetry": "A1 (∥ c)", "relative_intensity": 2, "raman_active": true, "kinetic_energy": "Ba 50%, Sb 36%"}, {"frequency_cm-1": 68, "symmetry": "A2", "relative_intensity": null, "raman_active": true, "kinetic_energy": "Ba 89%"}, {"frequency_cm-1": 76, "symmetry": "B1 (∥ a)", "relative_intensity": 3, "raman_active": true, "kinetic_energy": "Ba 60%, Sr 20%, Sb 19%"}, {"frequency_cm-1": 78, "symmetry": "B2 (∥ b)", "relative_intensity": 0, "raman_active": true, "kinetic_energy": "Ba 71%"}, {"frequency_cm-1": 85, "symmetry": "A1 (∥ c)", "relative_intensity": 1, "raman_active": true, "kinetic_energy": "Ba 64%, Sb 19%"}, {"frequency_cm-1": 87, "symmetry": "A1 (∥ c)", "relative_intensity": 0, "raman_active": true, "kinetic_energy": "Sr 60%, Ba 25%"}, {"frequency_cm-1": 103, "symmetry": "A2", "relative_intensity": null, "raman_active": true, "kinetic_energy": "Sb 91%"}, {"frequency_cm-1": 105, "symmetry": "B2 (∥ b)", "relative_intensity": 15, "raman_active": true, "kinetic_energy": "Sb 53%, Ba 43%"}, {"frequency_cm-1": 108, "symmetry": "B2 (∥ b)", "relative_intensity": 18, "raman_active": true, "kinetic_energy": "Sb 56%, Ba 23%"}, {"frequency_cm-1": 114, "symmetry": "A2", "relative_intensity": null, "raman_active": true, "kinetic_energy": "Sr 98%"}, {"frequency_cm-1": 116, "symmetry": "A1 (∥ c)", "relative_intensity": 0, "raman_active": true, "kinetic_energy": "Sb 59%, Sr 24%, Ba 15%"}, {"frequency_cm-1": 123, "symmetry": "B2 (∥ b)", "relative_intensity": 4, "raman_active": true, "kinetic_energy": "Sr 73%"}, {"frequency_cm-1": 129, "symmetry": "B1 (∥ a)", "relative_intensity": 12, "raman_active": true, "kinetic_energy": "Sb 49%, Sr 30%"}, {"frequency_cm-1": 132, "symmetry": "A1 (∥ c)", "relative_intensity": 23, "raman_active": true, "kinetic_energy": "Sr 62%, Sb 35%"}, {"frequency_cm-1": 138, "symmetry": "B2 (∥ b)", "relative_intensity": 2, "raman_active": true, "kinetic_energy": "Sr 56%, Sb 20%"}, {"frequency_cm-1": 143, "symmetry": "A2", "relative_intensity": null, "raman_active": true, "kinetic_energy": "P 57%, Mg 41%"}, {"frequency_cm-1": 157, "symmetry": "B1 (∥ a)", "relative_intensity": 30, "raman_active": true, "kinetic_energy": "P 40%, Sr 27%, Mg 26%"}, {"frequency_cm-1": 163, "symmetry": "A1 (∥ c)", "relative_intensity": 10, "raman_active": true, "kinetic_energy": "P 70%, Mg 16%"}, {"frequency_cm-1": 174, "symmetry": "B2 (∥ b)", "relative_intensity": 17, "raman_active": true, "kinetic_energy": "P 62%, Mg 18%"}, {"frequency_cm-1": 185, "symmetry": "A1 (∥ c)", "relative_intensity": 12, "raman_active": true, "kinetic_energy": "Mg 85%"}, {"frequency_cm-1": 207, "symmetry": "B2 (∥ b)", "relative_intensity": 9, "raman_active": true, "kinetic_energy": "Mg 46%, P 27%, Sr 20%"}, {"frequency_cm-1": 233, "symmetry": "A1 (∥ c)", "relative_intensity": 77, "raman_active": true, "kinetic_energy": "P 77%, Mg 19%"}, {"frequency_cm-1": 242, "symmetry": "B2 (∥ b)", "relative_intensity": 28, "raman_active": true, "kinetic_energy": "P 70%, Mg 26%"}, {"frequency_cm-1": 261, "symmetry": "B2 (∥ b)", "relative_intensity": 38, "raman_active": true, "kinetic_energy": "Mg 81%, P 17%"}, {"frequency_cm-1": 274, "symmetry": "A1 (∥ c)", "relative_intensity": 1, "raman_active": true, "kinetic_energy": "Mg 63%, P 31%"}, {"frequency_cm-1": 280, "symmetry": "A2", "relative_intensity": null, "raman_active": true, "kinetic_energy": "Mg 58%, P 41%", "motion": "stretches Mg–P"}, {"frequency_cm-1": 281, "symmetry": "B1 (∥ a)", "relative_intensity": 100, "raman_active": true, "kinetic_energy": "Mg 57%, P 43%", "motion": "stretches Mg–P"}]}, "ground_state": {"method": "r²SCAN+rVV10", "program": "dft", "energy_above_hull_meV_per_atom": 19, "magnetic_order": "none"}, "notes_on_the_results": {"notes": ["The Born charges, as means over directions and each element's atoms, are 2.50 for Ba, 2.03 for Sr, 1.76 for Mg, −2.99 for Sb and −3.29 for P. A line's dipole needn't follow from the mean Born charges, since their principal values run from 1.83 to 3.37 for Ba and from 1.45 to 2.47 for Sr."]}, "run_times": {"this_property": ["r²SCAN+rVV10 finite-difference Γ-point phonons with their ground state (10 atoms, 80 k-points): 73 s on 16 vCPUs (AMD EPYC).", "r²SCAN DFPT permittivity and Born charges with their ground state (10 atoms, 80 k-points, 640-point k-mesh for the density and further k-points of its own for the field's response): 97 s on 16 vCPUs (AMD EPYC).", "Together these used 45 vCPU-minutes."]}}